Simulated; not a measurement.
{"material": "amorphous SiO₂/largely crystalline HfO₂ with an oxide layer of 75% Pm and 25% Mg", "family": "dipole layers between amorphous silica and largely crystalline hafnia", "design": {"dopant": "Pm", "codopant": "Mg", "share": 25}, "added_cations_1e14_per_cm2": {"Mg": 1.81, "Pm": 5.44}, "method": "Learned potentials made this structure. NEP89 quenched the two films, and PET-MAD relaxed them, and then, with every mass set to 25 u, melted the middle of the stack at 5000 K, held it at 3200 K for 4.5 ps, cooled it to 1400 K in 9 ps and then to 100 K, and relaxed it. r²SCAN in our DFT code at 500 eV (PAW, Γ point, dipole correction) then relaxed it for up to 12 steps, towards 0.12 eV/Å. Atoms tagged 0 stayed where the potentials put them, and those tagged 2 moved as one body. The undoped stacks' and crystalline oxides' values were calculated beforehand in our DFT code, with the same PAW files. A threshold shift is the vacuum step of a blank, which is the same stack with a layer of HfO₂, less this stack's. The learned potential is poor for open 4f shells, so it melted La in place of Pm, and only the DFT relaxation tells the two apart. There Pm is trivalent, with its 4f electrons held in the core, so their levels are left out of the gap.", "check_against_measurements": "This method missed its check: for six elements, differences between mean shifts were 0.32 V off, where 0.25 was allowed and predicting no change gives 0.44. That supports a large change's direction, and not its size. The other quantities are unchecked. No measured shift was compared for Pm.", "limits": "There is no silicon channel, gate metal or fixed charge, and the layer was put at the interface by hand. The potentials have no explicit long-range electrostatics. PET-MAD's energies favour large dipoles more than r²SCAN's do, so it probably exaggerates differences between layers. The slab's free faces can set its gap. The melt's height is fixed by an assumed volume for each oxide, which the added thickness mostly repeats.", "note": "This is one small glass. Its step scatters from glass to glass by 0.6 to 1.2 V, depending on the layer, so only the mean of many is a prediction. A state's shares are as our DFT code divides it among the atoms, and another division would give other shares.", "caution": "Some of these results are doubtful; see the notes after them.", "zero_of_the_shifts": "The blank only adds HfO₂ to HfO₂, which should shift nothing, yet its vacuum step lies 0.26 ± 0.05 V from that of the stack with no layer, for an unknown cause. So the zero of these shifts is unsure by about that much, and those from the blank were mostly more negative than the measured ones.", "threshold_shift_of_all_cells_V": {"mean": -0.619, "standard_error": 0.078, "cells": 128, "mean_from_the_stack_with_no_layer": -0.355}, "r2SCAN": {"vacuum_step_hafnia_less_silica_eV": -1.141, "slab_gap_eV": 3.695, "highest_filled_state_shares": {"Si": 0.01, "O": 0.94, "Hf": 0.02, "Pm": 0.02, "Mg": 0.01}, "lowest_empty_state_shares": {"Si": 0.0, "O": 0.44, "Hf": 0.55, "Pm": 0.01, "Mg": 0.0}, "threshold_shift_V": -0.255, "largest_force_left_eV_per_angstrom": 0.084, "dopants": {"Mg": {"effective_coordination_number": 3.73, "oxygen_bond_angstrom": 2.008, "share_of_its_oxygens_on_Si": 0.5, "share_of_its_oxygens_on_Hf": 0.38}, "Pm": {"effective_coordination_number": 4.92, "oxygen_bond_angstrom": 2.346, "share_of_its_oxygens_on_Si": 0.56, "share_of_its_oxygens_on_Hf": 0.63}}, "Si_O_Si_bridges": 39, "oxygens_on_one_Si": 18, "O_O_bonds": 0}, "structure_from_the_learned_potentials": {"cell_angstrom": [10.5, 10.5, 29.0], "elements": "Si O O Si O O O O O O O O O O Si O O O O Si O Si O Si O O O Si O O Si O Si Si O O O O O Si O O Si Si Si Si Si O O O O O O Si Si O O O Si Si Si Si O O O O O O Si Si O O O O Hf O O Hf Hf O O Hf O O O O O Hf Hf O O Hf Hf O O Hf O O O O O Hf O O O Hf Hf Hf O O Hf O O O Hf O O O O O O O O Hf O Hf Hf Hf Hf O O O O O O O O Hf Hf Hf Hf O O O O Pm O O Mg O Pm Pm O O Pm O O O Pm O Pm Mg O", "tags": "1001111100110100100000001010110110011001000101000001100100111100111110012212212222211111122211212111212122211212122211221122112121112212122211111111111111111111111", "positions_angstrom": [[4.835, 5.472, 9.799], [6.033, 1.217, 6.282], [3.886, 8.082, 8.598], [0.57, 9.791, 16.321], [6.71, 5.391, 13.243], [1.513, 5.916, 11.707], [10.428, 0.598, 9.551], [8.934, 3.38, 9.322], [4.447, 2.524, 8.009], [1.002, 2.716, 5.246], [5.842, 4.516, 10.666], [8.764, 4.141, 17.46], [8.086, 0.843, 7.968], [1.601, 7.497, 9.751], [3.244, 1.565, 8.539], [6.092, 9.52, 7.815], [2.478, 1.773, 9.965], [9.304, 9.105, 8.017], [6.905, 5.936, 6.011], [1.547, 9.244, 5.849], [5.449, 5.414, 8.261], [9.769, 4.477, 8.478], [0.288, 3.91, 7.378], [2.596, 6.413, 5.972], [8.76, 9.718, 12.739], [10.462, 9.365, 5.57], [8.13, 9.878, 10.221], [6.982, 0.121, 6.985], [7.252, 8.808, 16.588], [3.18, 5.188, 9.77], [2.14, 1.703, 5.86], [8.346, 4.089, 11.795], [4.738, 8.193, 11.489], [4.805, 9.402, 8.786], [7.857, 9.764, 5.916], [4.937, 6.867, 10.592], [3.349, 8.632, 12.207], [8.753, 5.523, 7.788], [1.642, 5.239, 5.374], [6.626, 4.259, 12.106], [5.622, 3.816, 6.11], [9.032, 7.354, 5.954], [8.516, 5.862, 6.224], [8.278, 4.433, 15.912], [4.952, 2.414, 6.458], [0.988, 1.343, 10.626], [9.152, 8.893, 6.382], [4.192, 6.049, 5.953], [2.104, 0.169, 5.308], [2.278, 7.878, 5.267], [9.487, 4.816, 5.363], [9.492, 7.0, 13.168], [1.386, 0.497, 11.921], [5.515, 5.344, 6.626], [2.284, 7.912, 8.35], [5.11, 9.403, 10.386], [2.138, 6.531, 7.527], [2.01, 1.713, 7.496], [9.026, 10.403, 8.981], [2.004, 5.838, 13.265], [1.699, 5.861, 10.119], [9.079, 2.929, 10.878], [3.814, 0.082, 8.376], [1.738, 9.137, 7.453], [0.347, 5.185, 9.519], [0.188, 2.718, 11.138], [5.786, 3.049, 12.796], [8.353, 1.596, 11.329], [7.862, 0.076, 11.715], [0.465, 4.179, 5.788], [3.65, 2.209, 5.511], [6.392, 0.208, 12.306], [7.288, 10.108, 23.688], [2.04, 3.097, 23.705], [1.631, 9.994, 18.713], [2.04, 10.101, 23.693], [4.484, 6.594, 23.754], [6.576, 6.96, 17.111], [5.912, 3.097, 22.214], [9.728, 3.101, 23.751], [7.288, 3.104, 23.681], [0.667, 10.102, 22.222], [9.729, 6.604, 23.745], [1.093, 4.625, 13.816], [3.037, 5.308, 18.457], [10.481, 6.69, 20.14], [3.135, 10.12, 20.106], [4.282, 8.445, 19.813], [9.559, 5.017, 19.274], [2.04, 6.604, 23.704], [4.484, 3.092, 23.749], [0.67, 3.103, 22.23], [4.571, 4.834, 19.627], [3.295, 3.252, 19.889], [10.053, 4.852, 21.936], [9.009, 8.154, 20.03], [2.076, 8.349, 21.742], [2.547, 8.085, 18.822], [5.616, 10.115, 20.048], [5.853, 5.084, 18.077], [7.324, 8.351, 21.737], [6.527, 10.069, 18.014], [10.051, 8.353, 21.93], [5.149, 6.649, 20.249], [2.079, 4.854, 21.749], [8.582, 8.352, 23.319], [3.332, 1.344, 23.327], [4.06, 1.36, 19.66], [0.134, 9.806, 20.072], [7.326, 4.859, 21.732], [1.828, 3.56, 18.489], [4.483, 10.094, 23.752], [0.334, 3.346, 19.864], [9.729, 10.102, 23.744], [8.579, 1.352, 23.316], [7.323, 1.352, 21.73], [8.267, 3.468, 19.697], [0.556, 5.202, 17.92], [10.052, 1.355, 21.932], [4.796, 1.345, 21.93], [5.332, 8.303, 18.146], [2.162, 1.435, 18.753], [4.802, 4.848, 21.939], [3.332, 8.344, 23.327], [5.682, 3.002, 19.878], [6.97, 3.296, 18.198], [8.58, 4.852, 23.319], [3.904, 7.772, 14.373], [5.914, 10.098, 22.219], [3.023, 6.948, 16.053], [1.793, 7.327, 13.898], [10.422, 0.294, 17.475], [2.076, 1.356, 21.742], [4.8, 8.346, 21.936], [0.276, 10.115, 14.796], [7.289, 6.603, 23.698], [5.519, 6.87, 15.422], [0.67, 6.602, 22.227], [5.918, 6.598, 22.224], [3.335, 4.845, 23.332], [1.8, 6.798, 17.48], [0.433, 8.308, 17.055], [7.448, 1.39, 17.92], [8.121, 9.672, 19.187], [9.26, 3.857, 14.794], [4.292, 0.668, 12.793], [6.836, 3.626, 16.034], [3.517, 2.006, 14.576], [3.705, 0.596, 16.061], [5.609, 8.007, 12.841], [4.958, 4.208, 14.656], [0.468, 8.834, 12.701], [4.193, 9.71, 14.726], [8.019, 6.046, 15.898], [7.595, 7.79, 14.004], [2.166, 10.098, 16.683], [1.888, 3.077, 16.584], [3.614, 5.686, 13.439], [9.299, 1.306, 19.427], [4.775, 0.841, 17.794], [1.01, 2.461, 14.77], [9.602, 5.087, 13.296], [8.181, 6.699, 18.928]]}, "structure_after_r2SCAN": {"cell_angstrom": [10.5, 10.5, 29.0], "elements": "Si O O Si O O O O O O O O O O Si O O O O Si O Si O Si O O O Si O O Si O Si Si O O O O O Si O O Si Si Si Si Si O O O O O O Si Si O O O Si Si Si Si O O O O O O Si Si O O O O Hf O O Hf Hf O O Hf O O O O O Hf Hf O O Hf Hf O O Hf O O O O O Hf O O O Hf Hf Hf O O Hf O O O Hf O O O O O O O O Hf O Hf Hf Hf Hf O O O O O O O O Hf Hf Hf Hf O O O O Pm O O Mg O Pm Pm O O Pm O O O Pm O Pm Mg O", "tags": "1001111100110100100000001010110110011001000101000001100100111100111110012212212222211111122211212111212122211212122211221122112121112212122211111111111111111111111", "positions_angstrom": [[4.821, 5.462, 9.778], [6.033, 1.217, 6.282], [3.886, 8.082, 8.598], [0.576, 9.901, 16.186], [6.714, 5.409, 13.128], [1.529, 5.839, 11.666], [10.43, 0.591, 9.529], [8.962, 3.331, 9.287], [4.447, 2.524, 8.009], [1.002, 2.716, 5.246], [5.858, 4.502, 10.591], [8.779, 4.171, 17.22], [8.086, 0.843, 7.968], [1.6, 7.489, 9.746], [3.244, 1.565, 8.539], [6.092, 9.52, 7.815], [2.479, 1.75, 9.97], [9.304, 9.105, 8.017], [6.905, 5.936, 6.011], [1.547, 9.244, 5.849], [5.449, 5.414, 8.261], [9.769, 4.477, 8.478], [0.288, 3.91, 7.378], [2.596, 6.413, 5.972], [8.657, 9.643, 12.738], [10.462, 9.365, 5.57], [8.128, 9.875, 10.214], [6.982, 0.121, 6.985], [7.352, 8.794, 16.307], [3.174, 5.167, 9.724], [2.14, 1.703, 5.86], [8.366, 4.084, 11.709], [4.784, 8.197, 11.443], [4.805, 9.402, 8.786], [7.857, 9.764, 5.916], [4.909, 6.847, 10.582], [3.42, 8.724, 12.15], [8.753, 5.523, 7.788], [1.642, 5.239, 5.374], [6.667, 4.258, 12.009], [5.622, 3.816, 6.11], [9.032, 7.354, 5.954], [8.516, 5.862, 6.224], [8.312, 4.435, 15.662], [4.952, 2.414, 6.458], [0.986, 1.311, 10.613], [9.152, 8.893, 6.382], [4.192, 6.049, 5.953], [2.104, 0.169, 5.308], [2.278, 7.878, 5.267], [9.487, 4.816, 5.363], [9.544, 7.009, 13.041], [1.361, 0.43, 11.887], [5.515, 5.344, 6.626], [2.284, 7.912, 8.35], [5.176, 9.391, 10.352], [2.138, 6.531, 7.527], [2.01, 1.713, 7.496], [9.019, 10.401, 8.977], [2.061, 5.888, 13.204], [1.701, 5.85, 10.085], [9.098, 2.889, 10.849], [3.814, 0.082, 8.376], [1.738, 9.137, 7.453], [0.33, 5.192, 9.513], [0.212, 2.699, 11.128], [5.832, 3.054, 12.702], [8.415, 1.558, 11.36], [7.82, 0.058, 11.708], [0.465, 4.179, 5.788], [3.65, 2.209, 5.511], [6.339, 0.267, 12.218], [7.323, 10.16, 23.395], [2.076, 3.148, 23.412], [1.72, 10.07, 18.527], [2.076, 10.153, 23.4], [4.519, 6.645, 23.461], [6.646, 6.96, 16.925], [5.948, 3.149, 21.921], [9.763, 3.152, 23.458], [7.323, 3.156, 23.388], [0.703, 10.154, 21.928], [9.765, 6.656, 23.452], [1.183, 4.674, 13.802], [3.055, 5.378, 18.251], [10.548, 6.724, 19.839], [3.245, 10.178, 19.873], [4.372, 8.507, 19.528], [9.59, 5.008, 19.015], [2.075, 6.656, 23.411], [4.519, 3.143, 23.456], [0.705, 3.155, 21.937], [4.618, 4.887, 19.363], [3.366, 3.305, 19.656], [10.088, 4.903, 21.643], [9.082, 8.196, 19.723], [2.112, 8.401, 21.449], [2.611, 8.154, 18.614], [5.708, 10.173, 19.75], [5.897, 5.093, 17.82], [7.36, 8.403, 21.444], [6.628, 10.108, 17.7], [10.086, 8.405, 21.637], [5.225, 6.703, 19.952], [2.115, 4.906, 21.456], [8.618, 8.404, 23.026], [3.367, 1.396, 23.034], [4.162, 1.423, 19.397], [0.182, 9.906, 19.827], [7.361, 4.911, 21.439], [1.887, 3.59, 18.269], [4.518, 10.146, 23.459], [0.369, 3.325, 19.611], [9.764, 10.154, 23.451], [8.614, 1.404, 23.022], [7.358, 1.404, 21.437], [8.312, 3.452, 19.434], [0.583, 5.198, 17.677], [10.087, 1.407, 21.638], [4.832, 1.397, 21.637], [5.42, 8.36, 17.865], [2.293, 1.487, 18.512], [4.837, 4.9, 21.646], [3.367, 8.395, 23.034], [5.743, 3.043, 19.623], [7.01, 3.283, 17.942], [8.615, 4.903, 23.026], [3.952, 7.83, 14.292], [5.949, 10.149, 21.926], [3.012, 7.071, 15.938], [1.822, 7.398, 13.754], [10.472, 0.452, 17.304], [2.111, 1.408, 21.449], [4.835, 8.397, 21.643], [0.294, 10.191, 14.65], [7.325, 6.655, 23.405], [5.547, 6.861, 15.275], [0.706, 6.654, 21.934], [5.954, 6.65, 21.931], [3.37, 4.897, 23.039], [1.789, 6.855, 17.34], [0.425, 8.431, 16.962], [7.574, 1.41, 17.65], [8.191, 9.712, 18.907], [9.328, 3.836, 14.586], [4.23, 0.56, 12.696], [6.862, 3.643, 15.776], [3.458, 2.059, 14.297], [3.693, 0.733, 15.879], [5.664, 8.021, 12.775], [5.013, 4.198, 14.436], [0.381, 8.879, 12.746], [4.233, 9.789, 14.604], [8.075, 6.054, 15.647], [7.598, 7.677, 13.87], [2.188, 10.162, 16.493], [1.994, 3.057, 16.398], [3.664, 5.743, 13.376], [9.328, 1.328, 19.175], [4.894, 0.95, 17.516], [1.102, 2.533, 14.56], [9.738, 5.112, 13.136], [8.223, 6.728, 18.667]]}, "notes_on_the_results": {"known_limit": "Where our DFT code holds a lanthanide's 4f shell in the core, it uses pslibrary's PAW files with an added f projector. That projector was set by agreement with VASP, so a repeat in VASP isn't wholly independent. "}, "run_times": ["melt and quench of 2 cells with the learned potential PET-MAD, 64 runs (163 atoms): 2,687 to 6,973 s each on 4 vCPUs (AMD EPYC, Intel Xeon).", "r²SCAN relaxation in our DFT code, 128 runs (163 atoms): 160 to 1,145 s each on 16 vCPUs (AMD EPYC, Intel Xeon).", "HSE06 single point in our DFT code, 4 runs (163 atoms): 549 to 961 s each on 16 vCPUs (AMD EPYC, Intel Xeon)."]}